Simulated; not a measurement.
{"formula": "AgBO2", "space_group": "C2/c", "property": "spin–orbit splittings at the band edges", "method": {"name": "r²SCAN with spin–orbit coupling", "program": "dft", "known_error": "In our tests on 11 semiconductors with no atom heavier than tellurium, r²SCAN's split-off energies were typically 5% under the measured ones (in Carrier and Wei, arXiv:cond-mat/0403409), while its gaps are usually too narrow, and its spin splittings have had only one test against measurement (Sakano et al., arXiv:1205.3005)."}, "notes": ["The bands, and so the gap, were made self-consistent with spin–orbit coupling, with no atom moved.", "The crystal has an inversion, which with time reversal keeps every level twofold, so no band's spins are split.", "Coordinates of k are in the reciprocal axes of the conventional cell.", "The remaining notes are on the crystal's structure and ground state.", "r²SCAN+rVV10 puts Cu's and Ag's filled d levels too high, so such a compound's gap is typically 0.8 to 1.5 eV too narrow, and can close."], "caution": "The crystal's structure or ground state is in some doubt; see the notes after the results.", "values": {"r²SCAN_gap_without_the_coupling_eV": 2.01, "r²SCAN_gap_with_the_coupling_eV": 2.0, "valence_top_at": "near k = (0.15, 0, 0.14)", "conduction_bottom_at": "Γ", "valence_spin_splitting_meV": 0, "valence_spin_splitting_coefficient_α_eV_Å": 0, "conduction_spin_splitting_meV": 0, "conduction_spin_splitting_coefficient_α_eV_Å": 0}, "structure": {"cell": {"a": 6.25, "b": 8.13, "c": 4.022, "beta": 110.76}, "sites": [["Ag", "4e", 0, 0.1245, 0.25], ["B", "4e", 0, 0.5022, 0.25], ["O", "8f", 0.1294, 0.4054, 0.5698]], "relaxed_in": "r²SCAN+rVV10", "starting_structure": "a calculated one from the Alexandria database"}, "ground_state": {"method": "r²SCAN+rVV10", "program": "dft", "energy_above_hull_meV_per_atom": 87, "magnetic_order": "none"}, "notes_on_the_results": {"notes": ["Without the coupling, neither edge is a threefold level that lies clear of the other bands, so no split-off energy is given.", "The remaining notes are on the crystal's structure and ground state.", "Another structure of this formula, one from the Materials Project in space group Pbcn, lies 85 meV per atom below the crystal."]}, "run_times": {"this_property": ["r²SCAN single point, 2 runs (8 atoms): 8 s (96 k-points) and 12 s (441 k-points) on 4 vCPUs (AMD EPYC).", "r²SCAN single point with band energies, 3 runs (8 atoms, 96 k-points): from 7 s (bands at 10 k-points) to 14 s (bands at 173 k-points) on 4 vCPUs (AMD EPYC), summing to 29 s.", "r²SCAN+SOC single point with band energies (8 atoms, 96 k-points, with a search for the band edges over many further k-points): 12 s on 16 vCPUs (AMD EPYC).", "Together these used 6.5 vCPU-minutes."]}}